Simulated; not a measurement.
{"reaction": "[WO₂(OH)₂(H₂O)₂] + C₄H₆O₅ ⇌ [WO(C₄H₄O₅)(OH)₂] + 3 H₂O", "what": "Exchange of hydroxide, oxide or water for C₄H₆O₅, to give W(VI) with 1 × L-malate, at a net charge of 0", "ligand": {"name": "L-malate", "as_a_neutral_molecule": "C₄H₆O₅", "SMILES_without_its_movable_protons,_and_with_its_donors_numbered": "[O-:1][C@@H](CC([O-:4])=[O:5])C([O-:2])=[O:3]"}, "about": "An equilibrium in water at 25 °C and infinite dilution, of the sort that decides what wet etches, cleans and polishes dissolve and keep in solution. A complex here has one central atom, and is given in its lowest form found, with whatever number of bound waters that has. Ions and ligands are crossed to fill series, so many of these species would really precipitate, polymerise or react further, or form too slowly to be seen, and none of that is considered.", "series": ["Exchange of hydroxide, oxide or water for C₄H₆O₅, to give M(VI) with 1 × L-malate, at a net charge of 0", "Exchange of hydroxide, oxide or water for L, with a charge of 0, to give W(VI) with 1 × L, at a net charge of 0", "Exchange of hydroxide, oxide or water for C₄H₆O₅, to give W(VI) with n × L-malate, at a net charge of 0", "Exchange of hydroxide, oxide or water for C₄H₆O₅, to give W(VI) with 1 × L-malate, at a net charge of q"], "method": {"solvent": "There are two models of the water, both inside a continuum. The fuller one gives each solute 12 explicit outer waters, beyond any that are bound to its centre. The other has no outer waters. The continuum has no hydrogen bonds, and hydrates small or highly charged ions too weakly, so without outer waters a reaction that neutralises charge is often too favourable by many powers of ten.", "structures": "The learned potential OrbMol-v2, with a cheap continuum and corrections from DFT, searched the number of bound waters, the donors, the protons' places, the shape and the conformation. The lowest forms were then relaxed in B3LYP-D4 by PySCF, in C-PCM water with SMD's radii, with def2-SVP on H to F, def2-TZVP on heavier atoms (less the main groups' f functions), and diffuse functions on N, chalcogens and halogens. They were ranked by their free energy in ωB97M-V, the main method, less 8 kJ/mol for each bound water, which is our estimate of its gain from outer waters. The lowest was given outer waters, as were any close second and any likely form with one or two more bound waters, which may last only among outer ones. The lowest of those was then taken, by that method and the potential's vibrations, or by DFT's own where those were in doubt. It's used in every method. The model with no outer waters uses the form from which that cluster was begun, which needn't be its own lowest. Except under its clusters, a species is described below as it is with no outer waters.", "outer_waters": "The learned potential searched about 250 arrangements of the outer waters on that form, and B3LYP-D4 relaxed the whole of the likeliest cluster in which the solute keeps its protons and ligands. Its vibrations are from one-sided differences of DFT's forces, less the potential's estimate of their anharmonic error. A solute X has the chemical potential of X(H₂O)₁₂, less that of (H₂O)₁₂ at a twelfth of the liquid's concentration. One minimum so stands for the liquid's many arrangements. Bound waters may come off as it relaxes, which leaves more than 12 outer ones, and those further ones are subtracted at water's own chemical potential. The solute's conformation isn't searched again among the waters, so it may keep an inner hydrogen bond that they would really open. A free ligand, or an ion with only water's ligands, usually has the mean of two or three independent searches. Any CCSD(T) value with outer waters is ωB97M-V's, plus what CCSD(T) changes in the reaction without them, in which each proton is for this counted as H₃O⁺ less H₂O. There is none if a species has another form among the waters.", "free_energies": "All methods share the terms for nuclear motion: a rigid rotor with B3LYP-D4's unscaled harmonic vibrations, from differences of its forces, with Grimme's free-rotor entropy for modes under about 100 cm⁻¹. Small imaginary wavenumbers, which waters' nearly free turns often give, count as real. The terms include the spin's multiplicity and the symmetry number, which for a complex and its clusters is that of its donors on the nearest ideal polyhedron, halved if it's chiral and its ligand isn't. A linear complex has the whole molecule's, if that is larger. Other forms, conformers and orbital degeneracy aren't counted. Solutes are at 1 mol/L, and water is the pure liquid.", "stand_ins": "So it searched again, with a closed-shell element standing in for the centre, for the outer waters of [WO₂(OH)₂(H₂O)₂], and for the outer waters of [WO(C₄H₄O₅)(OH)₂]. DFT relaxed both results with the real element, and the second was taken if it was clearly lower or a new form.", "energies": "Final energies are single points by PySCF, in the def2-TZVPD basis with density fitting, in SMD's continuum of water at 25 °C, with SMD18's radii for Br and I and at least 2 Å for each metal. Elements past Kr have def2's scalar-relativistic core potentials, and there is no other relativity, no spin–orbit coupling and no counterpoise correction. The second continuum is C-PCM, with 1.2 times the van der Waals radii (1.32 Å for H, and at least 2.4 Å for metals) and no surface tensions. The values in a vacuum are on the same structures. There most ions with two or more negative charges don't bind their last electrons, which only the basis holds in. CCSD(T) is a composite estimate of its basis limit in a vacuum, with ωB97M-V's solvation energy added: Hartree–Fock in quadruple zeta, MP2's correlation extrapolated from triple and quadruple zeta (both by PySCF), and Psi4's DLPNO-CCSD(T) less its local MP2 in triple zeta, with its normal cut-offs, but for a tight one on pairs and looser ones on triples. The bases are jun-cc-pV(n+d)Z for H, B to F and Al to Cl, cc-pwCVnZ for the d block, and aug-cc-pwCVnZ less its highest diffuse shell for the heavier p block, with core potentials from Cu on. The d block's outer cores and the heavier p block's d shells are correlated, and other cores are frozen. On 14 small reactions of ours, the local approximation was 0.014 eV (0.6% of their mean size) from canonical CCSD(T) on average, and at most 0.04 eV (3%), and bound every complex a little too weakly. The local approximation can err more for a metal's oxo ions than for other species. On seven such reactions it was within 0.04 eV of canonical CCSD(T) for four, and off by 1.0, 2.2 and 2.3 powers of ten for the rest, the last being for HMnO₄'s pKa with no outer waters, which it puts at −2.0 against the canonical −4.3 (about 50% off).", "water": "With outer waters, a water molecule's chemical potential is the step from (H₂O)₁₂ to (H₂O)₁₃, by the means of about 16 searches of each. Without them, it's that of one molecule in the continuum, at 55.34 mol/L.", "properties": "Charges, spins and Wiberg's bond orders are of ωB97M-V's orbitals in SMD, in intrinsic atomic orbitals that are built on the free atoms' Hartree–Fock orbitals. The frontier levels are that calculation's too, where the lowest empty one is often a diffuse state, and the dipole is about the centre of mass.", "tests": "Of 464 species that were searched again with twice the starts, 13 came out over 14 kJ/mol lower with outer waters, which is 2.5 powers of ten in a constant, and 13 as much higher. The largest fall was 25 kJ/mol. Of 925 searches of outer waters on ions that had several, 1 ended over 25 kJ/mol above their middle one, or the lower of two. Such a stray is left out, but wouldn't be noticed in a complex with a ligand, which nearly always has only one. In 189 reactions with no outer waters, ωB97M-V/def2-QZVPPD was 2.9 kJ/mol from the main method on average (4.2% of their free energies' mean size). In 189 reactions with no outer waters, ωB97M-V by Psi4 was 0.9 kJ/mol from the main method on average (1.3% of their free energies' mean size).", "runs": "The runs below include those on rival forms, whose warnings needn't apply to the forms that are used."}, "results": [{"model": "with 12 outer waters", "equation": "[WO₂(OH)₂(H₂O)₂] + C₄H₆O₅ ⇌ [WO(C₄H₄O₅)(OH)₂] + 3 H₂O", "known_error": "We found too few measured constants of this sort to check it. As a rough guide, this is the check of our binding constants. Against 553 binding constants that were measured, or follow from measured constants, ωB97M-V's values with 12 outer waters were 2.5 powers of ten off on average (50% of their mean size), with a mean error of +1.8.", "scatter": "Independent searches of one solute's outer waters scatter by about 6 kJ/mol, which here is a standard deviation of about 1.3 in the value.", "log₁₀ K of exchange": {"ωB97M-V": 4.9, "PBE0-D3(BJ)": 6.5, "r²SCAN-D4": 5.4}}, {"model": "with no outer waters", "equation": "[WO₂(OH)₂(H₂O)₂] + C₄H₆O₅ ⇌ [WO(C₄H₄O₅)(OH)₂] + 3 H₂O", "known_error": "We found too few measured constants of this sort to check it. As a rough guide, this is the check of our binding constants. Against 553 binding constants that were measured, or follow from measured constants, ωB97M-V's values with no outer waters were 9.3 powers of ten off on average (185% of their mean size), with a mean error of +9.3.", "log₁₀ K of exchange": {"ωB97M-V": 5.9, "PBE0-D3(BJ)": 7.0, "r²SCAN-D4": 6.5, "LC-ωPBE-D3(BJ)": 7.6}, "in_another_continuum": {"ωB97M-V in C-PCM": 7.1}}], "free_energy's_parts_kJ_per_mol": {"ωB97M-V energy in a vacuum": -58.0, "ωB97M-V SMD solvation": 57.2, "B3LYP-D4 nuclear motion, with spin and symmetry": -32.6, "total with no outer waters": -33.4, "ωB97M-V change to the model with outer waters": 5.2, "total with 12 outer waters": -28.2}, "species": [{"species": "[WO₂(OH)₂(H₂O)₂]", "spin": "singlet", "coordination_number": 6, "shape": "distorted octahedral", "opposite_each_other": ["H₂O and O", "H₂O and O"], "bonds_to_the_centre": [{"donor": "O", "B3LYP-D4_lengths_Å": [1.736, 1.736], "ωB97M-V_bond_orders": [1.66, 1.66]}, {"donor": "OH", "B3LYP-D4_lengths_Å": [1.942, 1.942], "ωB97M-V_bond_orders": [0.75, 0.75]}, {"donor": "H₂O", "B3LYP-D4_lengths_Å": [2.368, 2.371], "ωB97M-V_bond_orders": [0.2, 0.2]}], "ωB97M-V_charges_e": {"W": 2.06, "O, on average": -0.73, "OH, on average": -0.44, "H₂O, on average": 0.14}, "most_positive_proton": {"on": "O", "ωB97M-V_charge_e": 0.435, "B3LYP-D4_bond_length_Å": 0.972}, "ωB97M-V_levels_eV": {"highest filled": -10.735, "lowest empty": 0.649}, "ωB97M-V_dipole_D": 15.81, "ωB97M-V_SMD_solvation_energy_kJ_per_mol": -199.1, "CCSD_T1_diagnostic": 0.0209, "B3LYP-D4_zero_point_energy_kJ_per_mol": 213.3, "symmetry_number": 2, "searched": {"relaxations by the learned potential": 264, "constitutions ranked by DFT": 16, "forms that DFT began to relax": 6}, "other_forms": [{"form": "[WO₂(OH)₂(H₂O)]", "spin": "singlet", "shape": "trigonal bipyramidal", "donors": {"O": 2, "OH": 2, "H₂O": 1}, "free_energy_above_it_with_no_outer_waters_kJ_per_mol": {"ωB97M-V": 1.0, "PBE0-D3(BJ)": -3.0, "r²SCAN-D4": 3.3, "LC-ωPBE-D3(BJ)": -0.4}}, {"form": "[WO₂(OH)₂]", "spin": "singlet", "shape": "tetrahedral", "donors": {"O": 2, "OH": 2}, "free_energy_above_it_with_no_outer_waters_kJ_per_mol": {"ωB97M-V": 2.8, "PBE0-D3(BJ)": -4.5, "r²SCAN-D4": 8.2, "LC-ωPBE-D3(BJ)": -1.0}}], "its_clusters_with_outer_waters": [{"hydrogen_bonds_given_to_the_outer_waters": 6, "hydrogen_bonds_taken_from_them": 5, "ωB97M-V_charge_on_them_e": 0.2, "B3LYP-D4_bonds_to_the_centre_Å": {"O": [1.749, 1.761], "OH": [1.928, 1.93], "H₂O": [2.247, 2.318]}, "ωB97M-V_chemical_potential_less_that_with_no_outer_waters_kJ_per_mol": -12.8}, {"hydrogen_bonds_given_to_the_outer_waters": 4, "hydrogen_bonds_taken_from_them": 5, "ωB97M-V_charge_on_them_e": 0.04, "B3LYP-D4_bonds_to_the_centre_Å": {"O": [1.741, 1.744], "OH": [1.932, 1.949], "H₂O": [2.291, 2.396]}, "ωB97M-V_chemical_potential_less_that_with_no_outer_waters_kJ_per_mol": 10.9}, {"hydrogen_bonds_given_to_the_outer_waters": 6, "hydrogen_bonds_taken_from_them": 6, "ωB97M-V_charge_on_them_e": 0.17, "B3LYP-D4_bonds_to_the_centre_Å": {"O": [1.741, 1.758], "OH": [1.93, 1.941], "H₂O": [2.297, 2.316]}, "ωB97M-V_chemical_potential_less_that_with_no_outer_waters_kJ_per_mol": -12.2}]}, {"species": "C₄H₆O₅", "spin": "singlet", "the_ligands'_movable_protons_are_on": {"alcohol O": 1, "carboxyl O (like atom 4)": 1, "carboxyl O (like atom 2)": 1}, "most_positive_proton": {"on": "O", "ωB97M-V_charge_e": 0.433, "B3LYP-D4_bond_length_Å": 0.977}, "ωB97M-V_most_negative_donor's_charge_e": -0.63, "ωB97M-V_levels_eV": {"highest filled": -10.602, "lowest empty": 0.84}, "ωB97M-V_dipole_D": 5.03, "ωB97M-V_SMD_solvation_energy_kJ_per_mol": -75.2, "CCSD_T1_diagnostic": 0.0148, "B3LYP-D4_zero_point_energy_kJ_per_mol": 286.2, "symmetry_number": 1, "searched": {"relaxations by the learned potential": 220, "constitutions ranked by DFT": 2, "forms that DFT began to relax": 5}, "its_clusters_with_outer_waters": [{"hydrogen_bonds_given_to_the_outer_waters": 3, "hydrogen_bonds_taken_from_them": 4, "ωB97M-V_charge_on_them_e": 0.13, "ωB97M-V_chemical_potential_less_that_with_no_outer_waters_kJ_per_mol": -12.7}, {"hydrogen_bonds_given_to_the_outer_waters": 2, "hydrogen_bonds_taken_from_them": 4, "ωB97M-V_charge_on_them_e": 0.09, "ωB97M-V_chemical_potential_less_that_with_no_outer_waters_kJ_per_mol": -6.0}, {"hydrogen_bonds_given_to_the_outer_waters": 3, "hydrogen_bonds_taken_from_them": 6, "ωB97M-V_charge_on_them_e": 0.03, "ωB97M-V_chemical_potential_less_that_with_no_outer_waters_kJ_per_mol": -4.9}]}, {"species": "[WO(C₄H₄O₅)(OH)₂]", "spin": "singlet", "coordination_number": 6, "shape": "distorted octahedral", "opposite_each_other": ["O and carboxyl O (like atom 4) of C₄H₄O₅", "OH and alcohol O of C₄H₄O₅", "OH and carboxyl O (like atom 2) of C₄H₄O₅"], "bonds_to_the_centre": [{"donor": "alcohol O of C₄H₄O₅", "B3LYP-D4_lengths_Å": [1.924], "ωB97M-V_bond_orders": [0.81]}, {"donor": "carboxyl O (like atom 2) of C₄H₄O₅", "B3LYP-D4_lengths_Å": [2.068], "ωB97M-V_bond_orders": [0.5]}, {"donor": "carboxyl O (like atom 4) of C₄H₄O₅", "B3LYP-D4_lengths_Å": [2.404], "ωB97M-V_bond_orders": [0.17]}, {"donor": "O", "B3LYP-D4_lengths_Å": [1.711], "ωB97M-V_bond_orders": [1.81]}, {"donor": "OH", "B3LYP-D4_lengths_Å": [1.891, 1.892], "ωB97M-V_bond_orders": [0.91, 0.91]}], "ωB97M-V_charges_e": {"W": 2.12, "C₄H₄O₅": -0.87, "OH, on average": -0.33, "O": -0.6}, "the_ligands'_movable_protons_are_on": {"carboxyl O (like atom 4)": 1}, "most_positive_proton": {"on": "O", "ωB97M-V_charge_e": 0.441, "B3LYP-D4_bond_length_Å": 0.978}, "ωB97M-V_levels_eV": {"highest filled": -10.378, "lowest empty": -0.07}, "ωB97M-V_dipole_D": 12.35, "ωB97M-V_SMD_solvation_energy_kJ_per_mol": -124.8, "CCSD_T1_diagnostic": 0.0201, "B3LYP-D4_zero_point_energy_kJ_per_mol": 311.9, "symmetry_number": 1, "searched": {"relaxations by the learned potential": 264, "constitutions ranked by DFT": 32, "forms that DFT began to relax": 9}, "other_forms": [{"form": "[WO(C₄H₄O₅)(OH)₂(H₂O)]", "spin": "singlet", "shape": "octahedral", "donors": {"alcohol O of C₄H₄O₅": 1, "carboxyl O (like atom 2) of C₄H₄O₅": 1, "OH": 2, "O": 1, "H₂O": 1}, "the_ligands'_movable_protons_are_on": {"carboxyl O (like atom 4)": 1}, "free_energy_above_it_with_no_outer_waters_kJ_per_mol": {"ωB97M-V": 6.4, "PBE0-D3(BJ)": 8.1, "r²SCAN-D4": 5.1, "LC-ωPBE-D3(BJ)": 9.1}}, {"form": "[WO₂(C₄H₅O₅)(OH)(H₂O)]", "spin": "singlet", "shape": "octahedral", "donors": {"alcohol O of C₄H₅O₅": 1, "carboxyl O (like atom 2) of C₄H₅O₅": 1, "O": 2, "OH": 1, "H₂O": 1}, "the_ligands'_movable_protons_are_on": {"carboxyl O (like atom 4)": 1, "carboxyl O (like atom 2)": 1}, "free_energy_above_it_with_no_outer_waters_kJ_per_mol": {"ωB97M-V": 11.8, "PBE0-D3(BJ)": 14.4, "r²SCAN-D4": 15.1, "LC-ωPBE-D3(BJ)": 17.4}}], "B3LYP-D4_harmonic_wavenumbers_cm⁻¹": "66 78 122 135 156 173 206 234 249 262 274 290 310 342 364 381 410 498 514 584 590 615 626 653 698 709 720 800 835 865 909 970 983 1031 1108 1203 1205 1278 1292 1328 1332 1370 1458 1686 1733 3069 3109 3127 3672 3754 3768", "B3LYP-D4_atoms_Å": "W 0.000 0.000 0.000; O -0.125 1.395 1.319; C 0.749 1.398 2.425; C 0.153 0.605 3.592; C -0.245 -0.794 3.212; O -0.581 -1.552 4.229; O -0.275 -1.218 2.054; C 2.066 0.776 1.931; O 3.126 0.872 2.525; O 1.897 0.108 0.816; H 0.938 2.430 2.752; H 0.854 0.562 4.440; H -0.754 1.114 3.956; O -1.864 -0.312 -0.061; O 0.606 -1.698 -0.573; O 0.174 0.898 -1.446; H -0.857 -2.439 3.922; H -2.326 -0.745 0.678; H 1.034 -2.332 0.027", "forms_compared_with_outer_waters": {"about": "Each is from its own search, and as DFT left it. Their free energies are by ωB97M-V and the learned potential's vibrations, and are unsure by about 10 kJ/mol. ", "forms": [{"form": "[WO(C₄H₄O₅)(OH)₂]", "spin": "singlet", "shape": "octahedral", "donors": {"alcohol O of C₄H₄O₅": 1, "carboxyl O (like atom 4) of C₄H₄O₅": 1, "carboxyl O (like atom 2) of C₄H₄O₅": 1, "OH": 2, "O": 1}, "the_ligands'_movable_protons_are_on": {"carboxyl O (like atom 4)": 1}, "free_energy_kJ_per_mol": 0}, {"form": "[WO(C₄H₄O₅)(OH)₂(H₂O)]", "spin": "singlet", "shape": "octahedral", "donors": {"alcohol O of C₄H₄O₅": 1, "carboxyl O (like atom 2) of C₄H₄O₅": 1, "OH": 2, "O": 1, "H₂O": 1}, "the_ligands'_movable_protons_are_on": {"carboxyl O (like atom 4)": 1}, "free_energy_kJ_per_mol": 20}]}, "its_clusters_with_outer_waters": [{"hydrogen_bonds_given_to_the_outer_waters": 3, "hydrogen_bonds_taken_from_them": 5, "ωB97M-V_charge_on_them_e": 0.21, "B3LYP-D4_bonds_to_the_centre_Å": {"alcohol O of C₄H₄O₅": [1.939], "carboxyl O (like atom 2) of C₄H₄O₅": [2.111], "carboxyl O (like atom 4) of C₄H₄O₅": [2.358], "O": [1.72], "OH": [1.849, 1.88]}, "ωB97M-V_chemical_potential_less_that_with_no_outer_waters_kJ_per_mol": -34.5}], "the_first_cluster's_B3LYP-D4_atoms_Å": "W 0.000 0.000 0.000; O -0.535 1.279 1.355; C 0.322 1.530 2.446; C 0.018 0.575 3.605; C 0.130 -0.866 3.188; O 0.039 -1.746 4.137; O 0.301 -1.202 2.006; C 1.753 1.340 1.922; O 2.759 1.621 2.586; O 1.799 0.814 0.748; H 0.203 2.568 2.790; H 0.691 0.759 4.455; H -1.008 0.750 3.964; O -1.593 -0.939 -0.028; O 1.189 -1.345 -0.559; O -0.159 0.945 -1.429; H 0.175 -2.706 3.759; H -2.014 -1.546 0.689; H 2.039 -1.605 -0.054; O 2.561 2.960 5.063; H 2.918 2.326 5.702; H 2.604 2.489 4.204; O 0.525 -4.063 3.207; H -0.106 -4.770 3.477; H 0.500 -4.049 2.215; O 1.592 -3.055 -2.795; H 1.338 -2.361 -2.155; H 2.115 -3.669 -2.241; O 4.855 0.203 1.222; H 5.574 0.015 1.843; H 4.217 0.750 1.729; O -2.053 -4.999 1.125; H -1.155 -4.796 0.780; H -1.889 -5.421 1.994; O 3.290 -0.559 4.518; H 3.121 0.168 3.891; H 2.579 -0.483 5.172; O 3.367 -2.054 0.641; H 3.231 -2.410 1.561; H 3.952 -1.268 0.770; O -2.736 -2.447 1.693; H -2.411 -2.276 2.590; H -2.509 -3.401 1.509; O 0.471 -4.061 0.464; H 0.416 -3.134 0.168; H 1.320 -4.380 0.082; O 2.964 -4.434 -0.706; H 3.618 -5.140 -0.598; H 3.345 -3.636 -0.275; O 3.179 -2.983 3.174; H 3.160 -2.146 3.696; H 2.322 -3.420 3.337; O -1.403 -5.980 3.709; H -1.144 -6.906 3.837; H -2.047 -5.797 4.412"}], "run_times": ["a search by a learned potential (OrbMol-v2, with a cheap continuum), with single points by B3LYP-D4 in C-PCM water in PySCF, 2 runs (3 to 13 atoms): 18 to 95 s each on 8 vCPUs (AMD EPYC, Intel Xeon).", "relaxation of the likeliest forms by B3LYP-D4 in C-PCM water, in PySCF, 3 runs (13 to 25 atoms): 242 to 789 s each on 8 vCPUs (AMD EPYC).", "a search by a learned potential (OrbMol-v2, with a cheap continuum), with single points and forces by B3LYP-D4 in C-PCM water in PySCF (16 atoms): 152 s on 8 vCPUs (AMD EPYC).", "relaxation of the likeliest forms by B3LYP-D4 in C-PCM water, in PySCF (3 atoms): 17 s on 4 vCPUs (AMD EPYC).", "vibrations by B3LYP-D4 in C-PCM water, in PySCF, 3 runs (3 to 10 atoms): 5 to 236 s each on 4 vCPUs (AMD EPYC).", "def2-TZVPD single points in PySCF, in four functionals in SMD water, and in ωB97M-V also in C-PCM and a vacuum, 13 runs (3 to 22 atoms): 11 to 1,329 s each on 4 vCPUs (AMD EPYC, Intel Xeon).", "vibrations by B3LYP-D4 in C-PCM water, in PySCF, 5 runs (13 to 22 atoms): 137 to 919 s each on 16 vCPUs (AMD EPYC, Intel Xeon).", "a search for forms with more bound waters by a learned potential (OrbMol-v2, with a cheap continuum), with single points by B3LYP-D4 in C-PCM water in PySCF, 2 runs (16 to 25 atoms): 46 to 90 s each on 8 vCPUs (AMD EPYC).", "a search of outer waters by a learned potential (OrbMol-v2, with a cheap continuum), 8 runs (49 to 58 atoms): 556 to 1,403 s each on 32 vCPUs (AMD EPYC, Intel Xeon).", "relaxation with outer waters by B3LYP-D4 in C-PCM water, in PySCF, 11 runs (49 to 55 atoms): 525 to 1,582 s each on 16 vCPUs (AMD EPYC, Intel Xeon).", "a search of outer waters by a learned potential (OrbMol-v2, with a cheap continuum), with a closed-shell stand-in for the centre, 5 runs (49 to 58 atoms): 1,362 to 1,949 s each on 32 vCPUs (AMD EPYC).", "vibrations with outer waters by B3LYP-D4 in C-PCM water, in PySCF, 15 runs (49 to 55 atoms): 1,237 to 2,636 s each on 32 vCPUs (AMD EPYC, Intel Xeon).", "def2-TZVPD single points in PySCF, in three functionals in SMD water, 6 runs (49 to 51 atoms): 850 to 1,209 s each on 16 vCPUs (AMD EPYC, Intel Xeon).", "a search by a learned potential (OrbMol-v2, with a cheap continuum), with single points by B3LYP-D4 in C-PCM water in PySCF (15 atoms): 135 s on 16 vCPUs (AMD EPYC).", "a search by a learned potential (OrbMol-v2, with a cheap continuum), with single points and forces by B3LYP-D4 in C-PCM water in PySCF (28 atoms): 857 s on 16 vCPUs (AMD EPYC).", "relaxation with outer waters by B3LYP-D4 in C-PCM water, in PySCF, 2 runs (58 atoms): 1,226 to 1,912 s each on 32 vCPUs (AMD EPYC).", "def2-TZVPD single points in PySCF, in three functionals in SMD water, 2 runs (55 to 58 atoms): 1,081 to 1,161 s each on 32 vCPUs (AMD EPYC, Intel Xeon)."]}